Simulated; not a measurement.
{"series": "Crystals in P6/mmm with 2 Ga and 1 X in the primitive cell: Hall coefficients", "what_changes": "the element X, and at times its site or the structure's type", "about": "These values are gathered from the members' own records, and the series may have further members that aren't given here. A pair of members is compared in the methods that have both. The methods disagree on it if two put it in opposite orders, each by more than any stated margin, and it's otherwise too close to tell if one is within that margin. Signs are counted likewise. A percentage is null where the mean size is within the margin. Agreement between methods doesn't show that they're right.", "quantities": [{"quantity": "the mean weak-field Hall coefficient at 295 K, for equal mean free paths, in 1e-10 m³/C", "methods_and_checks": ["Plane-wave PAW DFT, on perfect crystals at zero pressure, some of which may really be disordered, or stable only at another pressure or temperature. The main method is r²SCAN. Every method takes the main one's 0 K lattice. The transport is semiclassical, and the scattering isn't calculated: all states are assumed to have equal paths. The mean is a third of the Hall tensor's trace, and is negative for electrons. Our Hall coefficients missed their lab check, which was fixed beforehand for equal paths. In 15 nonmagnetic compounds at room temperature, two of them silicides and none an aluminide, the main method's differed from the measured ones by a median 59%, with one sign wrong, and 5 of 14 elements' signs were wrong too. For equal times the compounds' differed by 57%, with no sign wrong. With the phonons' own scattering they differed by 39%, with no sign wrong, in the 14 that gave a value. Most of the measurements are of films or were read off figures, and three doubtful ones were left out. Other studies of three of our worst misses, which we looked for only afterwards, differ from those used by up to tenfold and lie nearer to ours, so these figures may overstate our errors up to twofold."], "members": [{"member": "CaGa2 (P6/mmm)", "note": "Its lattice has imaginary harmonic phonons at 295 K in r²SCAN, PBEsol and RPBE, of up to 11i meV. Whether the real crystal keeps this structure wasn't calculated. In PBEsol the program warned that its phonons hadn't converged with their meshes. For a field along at least one axis, the Hall coefficient's sign depends on the scattering.", "r²SCAN": 2.91, "PBEsol": 2.77, "LAK": 2.83, "HSE06": 3.04, "r²SCAN with spin–orbit coupling": 2.9}, {"member": "SrGa2 (P6/mmm)", "note": "The mean Hall coefficient's sign depends on the scattering: r²SCAN's for equal paths is the opposite of that for the phonons' own scattering in r²SCAN, PBEsol and RPBE, and so may be wrong. In r²SCAN its bands' parts of the mean Hall coefficient for equal paths nearly cancel, so unequal scattering could change even its sign. In r²SCAN its ρλ differs 2.3-fold between directions, so a polycrystal's Hall coefficient can lie far from this mean.", "r²SCAN": 0.064, "PBEsol": 0.382, "LAK": 0.213, "HSE06": 0.223, "r²SCAN with spin–orbit coupling": 0.073}, {"member": "YGa2 (P6/mmm)", "note": "Its lattice has imaginary harmonic phonons at 295 K in PBEsol and RPBE, of up to 3.8i meV. Whether the real crystal keeps this structure wasn't calculated. In PBEsol and RPBE the program warned that its phonons hadn't converged with their meshes.", "r²SCAN": 0.722, "PBEsol": 1.22, "LAK": 0.971, "HSE06": 0.738, "r²SCAN with spin–orbit coupling": 0.714}, {"member": "BaGa2 (P6/mmm)", "note": "The mean Hall coefficient's sign depends on the scattering: r²SCAN's for equal paths is the opposite of that for equal times and the phonons' own scattering in PBEsol, and so may be wrong. In r²SCAN its ρλ differs 3.4-fold between directions, so a polycrystal's Hall coefficient can lie far from this mean.", "r²SCAN": -7.67, "PBEsol": -6.1, "LAK": -7.81, "HSE06": -8.24, "r²SCAN with spin–orbit coupling": -8.46}, {"member": "LaGa2 (P6/mmm)", "note": "Its lattice has imaginary harmonic phonons at 295 K in RPBE, of up to 1.6i meV. Whether the real crystal keeps this structure wasn't calculated. In RPBE the program warned that its phonons hadn't converged with their meshes. For a field along at least one axis, the Hall coefficient's sign depends on the scattering. In r²SCAN its bands' parts of the mean Hall coefficient for equal paths nearly cancel, so unequal scattering could change even its sign.", "r²SCAN": 0.386, "PBEsol": 0.406, "LAK": 0.236, "HSE06": 0.152, "r²SCAN with spin–orbit coupling": 0.378}], "agreement": {"margin": 0.05, "all methods": {"on_each_member's_sign": {"agree": 5, "disagree": 0}, "on_each_pair's_order": {"agree": 9, "disagree": 1}}, "PBEsol against r²SCAN": {"on_each_member's_sign": {"agree": 5, "disagree": 0}, "on_each_pair's_order": {"agree": 9, "disagree": 0, "too_close_to_tell": 1}, "mean_difference": 0.453, "mean_absolute_difference_as_percent_of_the_mean_size": 21.7, "mean_absolute_difference_in_changes_between_members_as_percent_of_their_mean_size": 17.9}, "LAK against r²SCAN": {"on_each_member's_sign": {"agree": 5, "disagree": 0}, "on_each_pair's_order": {"agree": 9, "disagree": 0, "too_close_to_tell": 1}, "mean_difference": 0.0056, "mean_absolute_difference_as_percent_of_the_mean_size": 6.5, "mean_absolute_difference_in_changes_between_members_as_percent_of_their_mean_size": 5.0}, "HSE06 against r²SCAN": {"on_each_member's_sign": {"agree": 5, "disagree": 0}, "on_each_pair's_order": {"agree": 9, "disagree": 1}, "mean_difference": -0.0998, "mean_absolute_difference_as_percent_of_the_mean_size": 9.4, "mean_absolute_difference_in_changes_between_members_as_percent_of_their_mean_size": 8.4}, "r²SCAN with spin–orbit coupling against r²SCAN": {"on_each_member's_sign": {"agree": 5, "disagree": 0}, "on_each_pair's_order": {"agree": 10, "disagree": 0}, "mean_difference": -0.161, "mean_absolute_difference_as_percent_of_the_mean_size": 7.0, "mean_absolute_difference_in_changes_between_members_as_percent_of_their_mean_size": 7.3}}}, {"quantity": "the mean weak-field Hall coefficient at 295 K, for equal relaxation times, in 1e-10 m³/C", "methods_and_checks": ["Plane-wave PAW DFT, on perfect crystals at zero pressure, some of which may really be disordered, or stable only at another pressure or temperature. The main method is r²SCAN. Every method takes the main one's 0 K lattice. The transport is semiclassical, and the scattering isn't calculated: all states are assumed to have equal times. The mean is a third of the Hall tensor's trace, and is negative for electrons. Our Hall coefficients missed their lab check, which was fixed beforehand for equal paths. In 15 nonmagnetic compounds at room temperature, two of them silicides and none an aluminide, the main method's differed from the measured ones by a median 59%, with one sign wrong, and 5 of 14 elements' signs were wrong too. For equal times the compounds' differed by 57%, with no sign wrong. With the phonons' own scattering they differed by 39%, with no sign wrong, in the 14 that gave a value. Most of the measurements are of films or were read off figures, and three doubtful ones were left out. Other studies of three of our worst misses, which we looked for only afterwards, differ from those used by up to tenfold and lie nearer to ours, so these figures may overstate our errors up to twofold."], "members": [{"member": "CaGa2 (P6/mmm)", "note": "Its lattice has imaginary harmonic phonons at 295 K in r²SCAN, PBEsol and RPBE, of up to 11i meV. Whether the real crystal keeps this structure wasn't calculated. In PBEsol the program warned that its phonons hadn't converged with their meshes. For a field along at least one axis, the Hall coefficient's sign depends on the scattering.", "r²SCAN": 3.61, "PBEsol": 3.72, "LAK": 3.41, "HSE06": 3.27, "r²SCAN with spin–orbit coupling": 3.44}, {"member": "SrGa2 (P6/mmm)", "note": "The mean Hall coefficient's sign depends on the scattering: r²SCAN's for equal paths is the opposite of that for the phonons' own scattering in r²SCAN, PBEsol and RPBE, and so may be wrong. In r²SCAN its bands' parts of the mean Hall coefficient for equal paths nearly cancel, so unequal scattering could change even its sign. In r²SCAN its ρλ differs 2.3-fold between directions, so a polycrystal's Hall coefficient can lie far from this mean.", "r²SCAN": 2.62, "PBEsol": 2.73, "LAK": 2.56, "HSE06": 2.2, "r²SCAN with spin–orbit coupling": 2.54}, {"member": "YGa2 (P6/mmm)", "note": "Its lattice has imaginary harmonic phonons at 295 K in PBEsol and RPBE, of up to 3.8i meV. Whether the real crystal keeps this structure wasn't calculated. In PBEsol and RPBE the program warned that its phonons hadn't converged with their meshes.", "r²SCAN": 2.41, "PBEsol": 2.41, "LAK": 2.31, "HSE06": 2.18, "r²SCAN with spin–orbit coupling": 2.35}, {"member": "BaGa2 (P6/mmm)", "note": "The mean Hall coefficient's sign depends on the scattering: r²SCAN's for equal paths is the opposite of that for equal times and the phonons' own scattering in PBEsol, and so may be wrong. In r²SCAN its ρλ differs 3.4-fold between directions, so a polycrystal's Hall coefficient can lie far from this mean.", "r²SCAN": 4.68, "PBEsol": 7.88, "LAK": 4.88, "HSE06": 2.65, "r²SCAN with spin–orbit coupling": 4.9}, {"member": "LaGa2 (P6/mmm)", "note": "Its lattice has imaginary harmonic phonons at 295 K in RPBE, of up to 1.6i meV. Whether the real crystal keeps this structure wasn't calculated. In RPBE the program warned that its phonons hadn't converged with their meshes. For a field along at least one axis, the Hall coefficient's sign depends on the scattering. In r²SCAN its bands' parts of the mean Hall coefficient for equal paths nearly cancel, so unequal scattering could change even its sign.", "r²SCAN": 2.95, "PBEsol": 2.96, "LAK": 2.92, "HSE06": 2.77, "r²SCAN with spin–orbit coupling": 2.83}], "agreement": {"margin": 0.05, "all methods": {"on_each_member's_sign": {"agree": 5, "disagree": 0}, "on_each_pair's_order": {"agree": 7, "disagree": 2, "too_close_to_tell": 1}}, "PBEsol against r²SCAN": {"on_each_member's_sign": {"agree": 5, "disagree": 0}, "on_each_pair's_order": {"agree": 10, "disagree": 0}, "mean_difference": 0.686, "mean_absolute_difference_as_percent_of_the_mean_size": 21.1, "mean_absolute_difference_in_changes_between_members_as_percent_of_their_mean_size": 117.5}, "LAK against r²SCAN": {"on_each_member's_sign": {"agree": 5, "disagree": 0}, "on_each_pair's_order": {"agree": 10, "disagree": 0}, "mean_difference": -0.038, "mean_absolute_difference_as_percent_of_the_mean_size": 3.6, "mean_absolute_difference_in_changes_between_members_as_percent_of_their_mean_size": 15.7}, "HSE06 against r²SCAN": {"on_each_member's_sign": {"agree": 5, "disagree": 0}, "on_each_pair's_order": {"agree": 7, "disagree": 2, "too_close_to_tell": 1}, "mean_difference": -0.64, "mean_absolute_difference_as_percent_of_the_mean_size": 19.7, "mean_absolute_difference_in_changes_between_members_as_percent_of_their_mean_size": 70.3}, "r²SCAN with spin–orbit coupling against r²SCAN": {"on_each_member's_sign": {"agree": 5, "disagree": 0}, "on_each_pair's_order": {"agree": 10, "disagree": 0}, "mean_difference": -0.042, "mean_absolute_difference_as_percent_of_the_mean_size": 4.0, "mean_absolute_difference_in_changes_between_members_as_percent_of_their_mean_size": 15.2}}}, {"quantity": "the mean weak-field Hall coefficient at 295 K, for the phonons' own scattering, in 1e-10 m³/C", "methods_and_checks": ["Plane-wave PAW DFT, on perfect crystals at zero pressure, some of which may really be disordered, or stable only at another pressure or temperature. The main method is r²SCAN. The linearised Boltzmann equation was solved at 295 K, at each functional's own 0 K lattice and without spin–orbit coupling, with harmonic phonons and their couplings from density-functional perturbation theory. It leaves out thermal expansion, anharmonicity, defects and all other scattering. The mean is a third of the Hall tensor's trace, and is negative for electrons. Our Hall coefficients missed their lab check, which was fixed beforehand for equal paths. In 15 nonmagnetic compounds at room temperature, two of them silicides and none an aluminide, the main method's differed from the measured ones by a median 59%, with one sign wrong, and 5 of 14 elements' signs were wrong too. For equal times the compounds' differed by 57%, with no sign wrong. With the phonons' own scattering they differed by 39%, with no sign wrong, in the 14 that gave a value. Most of the measurements are of films or were read off figures, and three doubtful ones were left out. Other studies of three of our worst misses, which we looked for only afterwards, differ from those used by up to tenfold and lie nearer to ours, so these figures may overstate our errors up to twofold."], "members": [{"member": "CaGa2 (P6/mmm)", "note": "Its lattice has imaginary harmonic phonons at 295 K in r²SCAN, PBEsol and RPBE, of up to 11i meV. Whether the real crystal keeps this structure wasn't calculated. In PBEsol the program warned that its phonons hadn't converged with their meshes. There's no value in r²SCAN, PBEsol and RPBE."}, {"member": "SrGa2 (P6/mmm)", "note": "In r²SCAN its ρλ differs 2.3-fold between directions, so a polycrystal's Hall coefficient can lie far from this mean.", "r²SCAN": -0.777, "PBEsol": -0.357, "RPBE": -0.869}, {"member": "YGa2 (P6/mmm)", "note": "Its lattice has imaginary harmonic phonons at 295 K in PBEsol and RPBE, of up to 3.8i meV. Whether the real crystal keeps this structure wasn't calculated. In PBEsol and RPBE the program warned that its phonons hadn't converged with their meshes. In r²SCAN the program warned that its phonons hadn't converged with their meshes. There's no value in PBEsol and RPBE.", "r²SCAN": 3.79}, {"member": "BaGa2 (P6/mmm)", "note": "In r²SCAN its ρλ differs 3.4-fold between directions, so a polycrystal's Hall coefficient can lie far from this mean. With the phonons' scattering, the methods disagree on the mean Hall coefficient's sign.", "r²SCAN": -2.61, "PBEsol": 0.92, "RPBE": -3.94}, {"member": "LaGa2 (P6/mmm)", "note": "Its lattice has imaginary harmonic phonons at 295 K in RPBE, of up to 1.6i meV. Whether the real crystal keeps this structure wasn't calculated. In RPBE the program warned that its phonons hadn't converged with their meshes. In r²SCAN and PBEsol the program warned that its phonons hadn't converged with their meshes. There's no value in RPBE.", "r²SCAN": 5.62, "PBEsol": 6.02}], "agreement": {"margin": 0.05, "all methods": {"on_each_member's_sign": {"agree": 2, "disagree": 1}, "on_each_pair's_order": {"agree": 2, "disagree": 1}}, "PBEsol against r²SCAN": {"on_each_member's_sign": {"agree": 2, "disagree": 1}, "on_each_pair's_order": {"agree": 2, "disagree": 1}, "mean_difference": 1.45, "mean_absolute_difference_as_percent_of_the_mean_size": 48.3, "mean_absolute_difference_in_changes_between_members_as_percent_of_their_mean_size": 38.0}, "RPBE against r²SCAN": {"on_each_member's_sign": {"agree": 2, "disagree": 0}, "on_each_pair's_order": {"agree": 1, "disagree": 0}, "mean_difference": -0.711, "mean_absolute_difference_as_percent_of_the_mean_size": 42.0, "mean_absolute_difference_in_changes_between_members_as_percent_of_their_mean_size": 67.5}}}, {"quantity": "the transverse magnetoresistance at 295 K, in 10 T and for a path of 10 nm, in %", "methods_and_checks": ["Plane-wave PAW DFT, on perfect crystals at zero pressure, some of which may really be disordered, or stable only at another pressure or temperature. The main method is r²SCAN. Every method takes the main one's 0 K lattice. The transport is semiclassical, and the scattering isn't calculated: all states are assumed to have equal paths. It's a mean over three axes at right angles, and has no lab check."], "members": [{"member": "CaGa2 (P6/mmm)", "note": "Its lattice has imaginary harmonic phonons at 295 K in r²SCAN, PBEsol and RPBE, of up to 11i meV. Whether the real crystal keeps this structure wasn't calculated. In PBEsol the program warned that its phonons hadn't converged with their meshes.", "r²SCAN": 0.45, "PBEsol": 0.45, "LAK": 0.43, "HSE06": 0.46, "r²SCAN with spin–orbit coupling": 0.45}, {"member": "SrGa2 (P6/mmm)", "r²SCAN": 0.44, "PBEsol": 0.44, "LAK": 0.42, "HSE06": 0.44, "r²SCAN with spin–orbit coupling": 0.43}, {"member": "YGa2 (P6/mmm)", "note": "Its lattice has imaginary harmonic phonons at 295 K in PBEsol and RPBE, of up to 3.8i meV. Whether the real crystal keeps this structure wasn't calculated. In PBEsol and RPBE the program warned that its phonons hadn't converged with their meshes.", "r²SCAN": 0.67, "PBEsol": 0.54, "LAK": 0.6, "HSE06": 0.64, "r²SCAN with spin–orbit coupling": 0.67}, {"member": "BaGa2 (P6/mmm)", "r²SCAN": 1.0, "PBEsol": 1.1, "LAK": 1.1, "HSE06": 1.0, "r²SCAN with spin–orbit coupling": 1.0}, {"member": "LaGa2 (P6/mmm)", "note": "Its lattice has imaginary harmonic phonons at 295 K in RPBE, of up to 1.6i meV. Whether the real crystal keeps this structure wasn't calculated. In RPBE the program warned that its phonons hadn't converged with their meshes.", "r²SCAN": 0.66, "PBEsol": 0.63, "LAK": 0.67, "HSE06": 0.66, "r²SCAN with spin–orbit coupling": 0.65}], "agreement": {"margin": 0.01, "all methods": {"on_each_member's_sign": {"agree": 5, "disagree": 0}, "on_each_pair's_order": {"agree": 8, "disagree": 1, "too_close_to_tell": 1}}, "PBEsol against r²SCAN": {"on_each_member's_sign": {"agree": 5, "disagree": 0}, "on_each_pair's_order": {"agree": 8, "disagree": 0, "too_close_to_tell": 2}, "mean_difference": -0.012, "mean_absolute_difference_as_percent_of_the_mean_size": 8.1, "mean_absolute_difference_in_changes_between_members_as_percent_of_their_mean_size": 36.6}, "LAK against r²SCAN": {"on_each_member's_sign": {"agree": 5, "disagree": 0}, "on_each_pair's_order": {"agree": 8, "disagree": 0, "too_close_to_tell": 2}, "mean_difference": 0.0, "mean_absolute_difference_as_percent_of_the_mean_size": 6.8, "mean_absolute_difference_in_changes_between_members_as_percent_of_their_mean_size": 27.6}, "HSE06 against r²SCAN": {"on_each_member's_sign": {"agree": 5, "disagree": 0}, "on_each_pair's_order": {"agree": 8, "disagree": 0, "too_close_to_tell": 2}, "mean_difference": -0.004, "mean_absolute_difference_as_percent_of_the_mean_size": 1.2, "mean_absolute_difference_in_changes_between_members_as_percent_of_their_mean_size": 6.0}, "r²SCAN with spin–orbit coupling against r²SCAN": {"on_each_member's_sign": {"agree": 5, "disagree": 0}, "on_each_pair's_order": {"agree": 8, "disagree": 0, "too_close_to_tell": 2}, "mean_difference": -0.004, "mean_absolute_difference_as_percent_of_the_mean_size": 0.6, "mean_absolute_difference_in_changes_between_members_as_percent_of_their_mean_size": 2.2}}}]}